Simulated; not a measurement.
{"material": "amorphous Si₈₇B₁₃ oxynitride with 23% N", "nominal_atomic_percent": {"B": 4.75, "N": 14.59, "O": 48.85, "Si": 31.8}, "how_its_cells_were_made": "The learned potential PET-MAD-S 1.6 cooled 6 melts of about 101 atoms (starting temperature 4400 to 4500 K) at 120 K/ps, with its pressure corrected to DFT's, to 45% of their starting temperature, and then to 300 K in a few ps. VASP, in r²SCAN+rVV10 without spin, then relaxed each glass's atoms and volume at 0 K. Springs kept the hot anions from pairing. So fast a quench leaves more disorder than a real glass has, and the composition may really crystallise or unmix.", "cell": "Number 1 of 6. One cell's values scatter about the glass's.", "atoms_in_the_cell": {"B": 5, "N": 15, "O": 49, "Si": 32}, "structure": {"method": "A learned potential's quench, last relaxed in r²SCAN+rVV10 by our DFT code.", "cubic_cell_side_angstrom": 10.998, "positions_angstrom": {"B": [[2.01, 5.6, 10.44], [1.98, 0.26, 2.7], [3.43, 3.45, 0.07], [5.13, 8.21, 1.63], [6.58, 6.08, 4.6]], "N": [[1.64, 4.87, 4.93], [1.8, 1.93, 5.22], [8.83, 0.92, 9.3], [4.66, 8.13, 9.58], [6.99, 3.31, 9.61], [4.22, 7.16, 1.18], [3.31, 0.6, 3.29], [2.81, 4.73, 0.28], [0.75, 0.14, 3.5], [1.87, 0.08, 1.28], [6.42, 8.04, 7.32], [6.37, 4.68, 4.1], [0.83, 7.3, 7.2], [5.02, 9.28, 2.59], [3.96, 9.44, 7.65]], "O": [[10.61, 3.35, 5.93], [2.13, 8.32, 9.15], [4.49, 0.4, 0.86], [9.05, 2.76, 0.29], [6.09, 3.54, 6.72], [10.81, 6.4, 3.4], [7.27, 0.73, 0.09], [3.05, 10.74, 9.88], [10.62, 2.27, 2.43], [6.25, 8.11, 0.77], [4.63, 9.24, 5.19], [1.63, 6.68, 0.24], [1.6, 7.68, 4.69], [8.27, 5.97, 2.73], [10.12, 10.93, 1.39], [0.39, 9.13, 0.02], [2.74, 2.27, 10.9], [8.55, 3.27, 7.44], [8.37, 3.36, 2.78], [1.92, 5.64, 9.07], [0.41, 0.7, 10.21], [6.04, 7.26, 4.07], [8.4, 10.03, 6.93], [6.87, 9.99, 9.12], [7.18, 5.49, 8.07], [10.71, 10.56, 8.03], [3.86, 0.71, 6.0], [4.49, 2.81, 4.65], [9.75, 7.37, 1.11], [8.87, 9.31, 10.53], [10.22, 4.75, 1.47], [10.41, 5.05, 8.0], [10.36, 8.94, 5.77], [6.04, 10.78, 6.79], [3.67, 6.8, 7.45], [2.39, 6.13, 2.8], [10.29, 7.21, 9.55], [6.98, 1.89, 4.88], [6.72, 4.49, 1.22], [4.78, 3.33, 0.05], [6.99, 9.96, 4.36], [7.45, 6.17, 5.62], [5.72, 5.74, 10.22], [1.6, 10.02, 5.89], [8.81, 0.58, 3.5], [6.06, 0.79, 2.85], [9.04, 7.22, 7.34], [10.87, 2.38, 8.31], [10.41, 0.55, 5.76]], "Si": [[3.4, 9.31, 9.24], [4.54, 10.33, 6.39], [9.93, 10.25, 6.63], [7.35, 4.62, 2.7], [10.26, 0.7, 2.79], [0.43, 10.67, 0.46], [4.73, 10.98, 2.39], [3.06, 0.7, 0.19], [0.92, 8.47, 5.9], [6.07, 4.25, 10.77], [0.93, 0.37, 5.18], [10.12, 3.55, 7.46], [7.99, 10.6, 10.1], [1.33, 6.21, 4.01], [5.76, 8.88, 4.09], [10.41, 6.69, 8.02], [2.83, 6.2, 1.29], [10.07, 8.23, 10.79], [4.79, 7.93, 7.87], [10.47, 0.92, 8.93], [9.59, 3.29, 1.71], [6.03, 3.22, 5.1], [3.44, 1.58, 4.72], [9.8, 6.17, 2.18], [7.99, 2.03, 10.32], [6.97, 9.71, 7.54], [7.24, 0.56, 3.94], [2.19, 6.99, 8.19], [5.27, 7.18, 10.8], [1.06, 3.45, 5.27], [7.14, 3.87, 7.95], [7.53, 6.74, 7.11]]}}, "density": {"method": "The volume that VASP's r²SCAN+rVV10 gave after the learned potential's quench.", "known_error": "It was 4% from the measured density (root mean square) in 45 oxide glasses and dense films.", "g_per_cm3": 2.43}, "thermal_conductivity": {"method": "Calculated by the harmonic theory of Allen and Feldman, in r²SCAN+rVV10 without spin, by our plane-wave PAW DFT code. That relaxed the cell's atoms again at its volume, to 0.003 eV/Å, and found its force constants by perturbation theory, at 500 eV and Γ. They were interpolated to 4×4×4 wavevectors, with the long-ranged forces of the Born charges. A mode's diffusivity sums its couplings to the others by the heat flux, and we gave that sum's delta function a Gaussian's standard deviation of 1.7 meV, which is four spacings of the lower half of the modes. The modes have Bose–Einstein statistics, and the structure is frozen at every temperature. Anharmonicity, the long free paths of sound waves, any electrons' heat and a film's interfaces are left out.", "known_error": "It usually reads low, and it failed its check on films. For about 55 bulk oxide glasses at room temperature, it gave a median 0.8 of the measured value, and 0.65 to 1.1 for eight in ten. About a quarter of those were measured as diffusivities, which we multiplied by our own heat capacities. For 19 oxide and nitride films the median was 0.8 too, but that range was 0.5 to 1.6, and it predicted the changes between one laboratory's films no better than assuming none. In–Zn and In–Ga–Zn oxides read 0.45 to 0.75, and no oxide of Hf or Zr could be checked. Other temperatures are nearly unchecked, and the cold values can be much lower still, as Si₃N₄'s was at 100 K.", "at_300_k_w_per_m_k": 1.02, "along_x_y_and_z_at_300_k_w_per_m_k": [0.897, 1.18, 0.978], "by_temperature_w_per_m_k": {"100 K": 0.453, "150 K": 0.664, "200 K": 0.817, "250 K": 0.932, "300 K": 1.02, "400 K": 1.14, "500 K": 1.22, "600 K": 1.27}}, "dielectric_response": {"method": "Perturbation theory in r²SCAN+rVV10 by our DFT code, on a shifted 2×2×2 mesh, with the ions' part from the harmonic modes at Γ. One soft mode can dominate that part in a cell.", "known_error": "These weren't themselves checked against measurements. In 356 oxide cells both constants were a median 2% above those of a method in VASP, whose static constant erred by about 25% against measured oxides. That one was 1.6 to 1.8 times too high for five of nine films with much La or Zr, and only 0.4 to 0.6 of the four highest measured constants, those of Nb₂O₅, SrTa₂O₆, LaLuO₃ and a bismuth borate.", "electronic_dielectric_constant": 2.55, "static_dielectric_constant": 4.62, "mean_born_charges_e": {"B": 2.08, "N": -2.0, "O": -1.7, "Si": 3.22}}, "run_times": ["r²SCAN+rVV10 relaxation, perturbation theory with a field and Allen–Feldman sums in our DFT code (101 atoms): 390 s on 16 vCPUs (AMD EPYC)."]}